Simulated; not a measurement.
{"formula": "BaV2Cl6", "space_group": "P-31m", "property": "band gap", "method": {"name": "HSE06, without phonons or spin–orbit coupling", "program": "dft", "known_error": "In our tests on 44 magnetic insulators of 3d metals, HSE06 missed the measured gap, mostly an edge of absorption, by 0.7 eV on average, and was usually too wide."}, "notes": ["The least direct gap is taken within one spin.", "Excitations within a partly filled d shell can absorb light far below this gap.", "The remaining notes are on the crystal's structure and ground state.", "r²SCAN+U+rVV10 can choose the wrong magnetic order, or give one to a crystal that really has none."], "caution": "The crystal's structure or ground state is in some doubt; see the notes after the results.", "values": {"band_gap_eV": 4.14, "gap_type": "indirect", "valence_top_at": "M", "conduction_bottom_at": "L", "least_direct_gap_eV": 4.17, "least_direct_gap_at": "L", "sizes_of_the_largest_moments_within_atomic_spheres_μB": {"V": 2.51}}, "structure": {"cell": {"a": 6.496, "c": 6.604}, "sites": [["Ba", "1a", 0, 0, 0], ["V", "2d", "1/3", "2/3", 0.5], ["Cl", "6k", 0.37, 0, 0.2854]], "relaxed_in": "r²SCAN+U+rVV10 (U = 1 eV on V)", "starting_structure": "a calculated one from the Alexandria database"}, "ground_state": {"method": "r²SCAN+U+rVV10", "program": "dft", "energy_above_hull_meV_per_atom": 55, "band_gap_eV": 3.09, "magnetic_order": "ferromagnetic", "kind_of_order_is_decided_in_this_method": false}, "notes_on_the_results": {"notes": ["Both edges belong to the majority spin.", "The remaining notes are on the crystal's structure and ground state.", "The magnetic order is undecided, since the lowest states are too close to rank with confidence.", "The gap depends on the order: in r²SCAN+U+rVV10 and on the same k-points, another state, with opposed spins and no net moment, has a gap that is 0.14 eV wider."]}, "run_times": {"this_property": ["HSE06 single point with band energies (9 atoms, 3×3×3 k-mesh, bands at 5 k-points, spin-polarised): 25 s on 16 vCPUs (Intel Xeon)."]}}